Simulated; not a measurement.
{"material": "amorphous Ta₀.₇Sc₀.₃O₂.₂ on 4H-SiC", "family": "amorphous insulators on GaN and silicon carbide", "design": {"channel": "4H-SiC", "host": "Ta", "guest": "Sc", "share": 0.3, "nitrogen": 0}, "what": "band alignment of amorphous Ta₀.₇Sc₀.₃O₂.₂ on 4H-SiC(0001)", "method": "The line-up is the mean of 10 stacks in r²SCAN, and the insulator's edges are the median of 6 vibrating cells in dielectric-dependent PBE0. All were quenched with the learned potential PET-MAD. The channel's edges are HSE06's, with spin–orbit coupling. The code is our DFT code, but for the channel's lattice and spin–orbit shift and the permittivity, which are VASP's. The interfaces are abrupt, with no interlayer. A stack has a gap if r²SCAN gives it over 0.3 eV at its one k-point. The others are averaged in, and the barriers are unsound if they are the majority. The optical permittivity is from r²SCAN in VASP.", "check_against_measurements": {"summary": "Barriers for holes were compared with 18 photoemission values from three groups, mostly of simple oxides on GaN. A change of insulator within one group's values was 0.63 eV off, against 1.03 eV for predicting no change, but among the metal oxides alone it was hardly better than predicting no change. Barriers for electrons failed the same check (1.6 eV off, no better than no change), and oxynitrides, the interface's own dipole and the other properties are unchecked.", "properties": {"barrier for holes": {"bar": "missed, with an error in a change of 0.63 eV, where 0.5 was allowed and predicting no change gives 1.03", "least_change_taken_as_resolved": "0.65 eV"}}, "failed": {"barrier for electrons": "an error in a change of 1.63 eV, against a bar of 0.50 and 1.60 for predicting no change"}}, "known_limit": "Against 12 measured cases on GaN and SiC, ten of this method's conduction edges were within about 0.8 eV, as often high as low. MgO's was about 3 eV too low, and that of an oxide of Al and Ti 1.5 eV too high. So a change in the barrier for electrons between insulators was no better than predicting none.", "caveats": ["By our own rule, a cell is partly crystallised if its cations' strongest Bragg peak is over half a perfect crystal's. Glassy ones have 0.15 to 0.4 of it, and some lie between.", "The hybrid's gaps of these glasses can miss those of real films by about 2 eV either way. Silica's is 9.9 eV against a measured 8.9 (Afanas'ev and Stesmans, 2000), and MgO's barriers on GaN are 2.3 eV for holes and 0.1 for electrons, against a measured 1.2 and 2.8 (Supardan and colleagues, 2019)."], "percent_of_stacks_with_a_gap": 100.0, "channel_gap_ev": 3.137, "values": {"electron_barrier_ev": 0.489, "hole_barrier_ev": 2.204, "insulator_gap_ev": 5.83, "density_g_cm3": 6.11, "optical_permittivity": 3.789}, "standard_errors_of_sampling": {"electron_barrier_ev": 0.055, "hole_barrier_ev": 0.077, "insulator_gap_ev": 0.07, "density_g_cm3": 0.086, "optical_permittivity": 0.052}, "partly_crystallised_but_counted_with_the_rest": {"stacks": "0 of 10", "cells_of_the_glass": "0 of 6"}, "definitions": "The barrier for holes is the channel's valence edge less the insulator's, and that for electrons is the insulator's conduction edge less the channel's. By our own rule, the glass's valence edge passes over one filled level for every 20 anions, which in oxides usually puts it 0.2 to 0.7 eV under the highest, and with nitrogen can put it further. Its conduction edge passes over up to as many empty levels that are spread over fewer than ten atoms.", "run_times": ["r²SCAN and HSE06 on the channel's crystal in our DFT code (8 atoms): 8 s on 16 vCPUs (Intel Xeon).", "melt, quench and vibrations of the glass with PET-MAD, 6 runs (96 atoms): 1,505 to 1,688 s each on 4 vCPUs (AMD EPYC).", "r²SCAN relaxation of the glass in our DFT code, 6 runs (96 atoms): 323 to 549 s each on 16 vCPUs (Intel Xeon).", "levels of the glass in our DFT code, once with HSE06 and twice with dielectric-dependent PBE0, 6 runs (96 atoms): 288 to 812 s each on 16 vCPUs (Intel Xeon).", "melt and quench of the insulator on the channel with PET-MAD, 10 runs (276 atoms): 730 to 1,356 s each on 16 vCPUs (AMD EPYC, Intel Xeon).", "r²SCAN relaxation of the stack in our DFT code, 10 runs (372 atoms): 285 to 826 s each on 16 vCPUs (AMD EPYC, Intel Xeon)."]}